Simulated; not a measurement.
{"formula": "MgPt5Bi", "space_group": "P4/mmm", "property": "orbital make-up of the electronic states", "method": {"name": "r²SCAN, with Löwdin's projections of the states", "program": "our DFT code", "known_error": "In our tests on 61 crystals, our DFT code and VASP agreed within 0.05 eV on a centre and 1 point on a share nine times in ten, but another choice of orbitals often changes a share by 10 to 60% of itself, and typically moves a centre by 0.1 eV, or by 0.3 for an early metal's d and 0.7 for a metal's p."}, "notes": ["Our DFT code projects the states on free atoms' orbitals, made orthogonal by Löwdin's method, and our own script averages over energy, so counts and shares are approximate.", "A shell's centre is the mean energy of the middle 80% of its filled states, over all its element's atoms, and its marks are the means around their 10% and 90% points. Its count includes its share of the bonds, so a formally empty shell has one too.", "Energies are from the Fermi level, and states are counted down to −12 eV, or −17 for Bi 6s and Bi 6p. A shell may have gaps between its marks, so its centre is a mean and needn't be a level. Weight in a distant band can pull a mark far out, and the centre too.", "Densities of states are of both spins, and are converged to about 5%, except beside narrow peaks and in dips. Those at the Fermi level are averaged over about 0.1 eV, so beside a steep edge they take in its tail.", "The rest of the states lies in shells that aren't named, such as most elements' outer s, or in no orbital, as between the atoms. Most metals' empty p shells aren't projected on, so their neighbours' counts and shares take in part of that weight.", "These states are calculated without spin–orbit coupling, which would split Bi 6p and Pt 5d."], "values": {"filled_shells": {"Pt 5d": {"electrons_per_atom": 9.1, "centre_eV": -3.12, "lower_mark_eV": -5.3, "upper_mark_eV": -1.0}, "Bi 6s": {"electrons_per_atom": 1.7, "centre_eV": -11.57, "lower_mark_eV": -12.6, "upper_mark_eV": -4.7}, "Bi 6p": {"electrons_per_atom": 3.2, "centre_eV": -4.02, "lower_mark_eV": -6.7, "upper_mark_eV": -0.8}}, "states_at_the_fermi_level_per_eV_per_atom": 0.43, "mean_states_per_eV_per_atom_in_ranges_from_the_fermi_level": {"−1.5 to 0 eV": 0.87, "−0.3 to 0 eV": 0.55, "0 to 0.3 eV": 0.34, "0 to 1.5 eV": 0.35}, "shares_at_the_fermi_level_percent": {"Pt 5d": 75, "Bi 6p": 9, "Bi 6s": 1, "the rest": 15}, "states_at_the_fermi_level_per_eV_per_atom_of_its_element": {"Pt 5d": 0.46, "Bi 6s": 0.024, "Bi 6p": 0.26}}, "structure": {"cell": {"a": 3.946, "c": 7.908}, "sites": [["Mg", "1a", 0, 0, 0], ["Pt", "1c", 0.5, 0.5, 0], ["Pt", "4i", 0, 0.5, 0.2468], ["Bi", "1d", 0.5, 0.5, 0.5]], "relaxed_in": "r²SCAN", "starting_structure": "a calculated one from the Alexandria database"}, "ground_state": {"method": "r²SCAN", "program": "our DFT code", "energy_above_hull_meV_per_atom": 44, "magnetic_order": "none"}, "notes_on_the_results": {"notes": ["Within 1.5 eV of the Fermi level the density of states, per eV and atom and averaged over about 0.1 eV, is highest (1.49) at the lower end of that range. Within 1.5 eV of the Fermi level it is lowest (0.30) at +0.80 eV."]}, "run_times": {"this_property": ["Our DFT code, r²SCAN single point with density of states (7 atoms, 405 k-points, 2,601-point k-mesh for the density of states): 37 s on 4 vCPUs (AMD EPYC)."]}}